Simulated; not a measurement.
{"formula": "CsCeZnS3", "space_group": "Cmcm", "property": "band gap", "method": {"name": "HSE06, without phonons or spin–orbit coupling", "program": "dft", "known_error": "We have no test on such magnets, and in our tests on 44 magnetic insulators of 3d metals HSE06 missed the measured gap by 0.7 eV on average."}, "notes": ["Whether the gap is direct is judged in the zone of the magnetic cell, which is twice as large as the crystal's primitive cell and folds its bands.", "The remaining notes are on the crystal's structure and ground state.", "r²SCAN leaves the 4f electron of trivalent Ce at the Fermi level, which can make an insulator a metal. A partly filled 4f shell has several states in r²SCAN, and a calculation can end in one that is up to 0.1 eV per atom above the lowest.", "r²SCAN+rVV10 can choose the wrong magnetic order, or give one to a crystal that really has none."], "structure": {"cell": {"a": 4.134, "b": 15.169, "c": 10.957}, "sites": [["Cs", "4c", 0, 0.2614, 0.25], ["Ce", "4a", 0, 0, 0], ["Zn", "4c", 0, 0.5411, 0.25], ["S", "4c", 0, 0.9503, 0.25], ["S", "8f", 0, 0.3813, 0.5694]], "relaxed_in": "r²SCAN+rVV10", "starting_structure": "a calculated one from the Alexandria database"}, "values": {"band_gap_eV": 3.28, "gap_type": "direct", "least_direct_gap_eV": 3.28}, "ground_state": {"method": "r²SCAN+rVV10", "program": "dft", "energy_above_hull_meV_per_atom": 0, "band_gap_eV": 1.03, "magnetic_order": "antiferromagnetic"}, "run_times": {"this_property": ["HSE06 single point with band energies (24 atoms, 12 k-points, bands at 5 k-points, spin-polarised): 8.5 min on 32 vCPUs (Intel Xeon)."]}}